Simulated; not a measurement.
{"formula": "MoSe2", "space_group": "P6_3/mmc", "property": "point defect", "of": {"defect": "Ta on Mo's site"}, "method": {"name": "r²SCAN+rVV10 supercell at one k-point, searched from several starting structures in PBEsol, corrected for its size, and set against HSE06's band edges, with the energies of the states that are stable or nearly so from a larger supercell of 114 atoms", "program": "VASP 6.6.1, with our DFT code for the band edges and the permittivity, and pydefect 0.10.1 for the correction", "known_error": "Twenty-four acceptors' levels were 0.26 eV from measured ones on average, and mostly too deep; formation energies were 0.5 eV off for Schottky and Frenkel pairs, nearly all in halides, and a like calculation of neutral oxygen vacancies was 0.8 eV off; those tests had no larger supercell, with which 21 acceptors' error fell from 0.22 to 0.16 eV."}, "notes": ["Charges from +1 to −1 were calculated, in a supercell of 54 atoms whose images lie 9.9 Å apart. There, at one mean-value k-point, away from Γ, VASP relaxed ten defect structures with PBEsol, and then, with r²SCAN+rVV10, the best at each charge that the defect held. A relaxation stops, often at its first step in the second functional, once it is predicted to gain under 4 meV more in the first or 8 meV in the second, and that gain is counted. One that runs out of steps may have up to 50 meV left. The size correction (after Kumagai and Oba) uses a static permittivity of 6.8 to 16.4 by axis.", "Where Ta has a partly filled d or f shell, its levels are less sure, since r²SCAN misplaces such a shell.", "Only the nearest neighbours are listed, so longer bonds may be left out."], "caution": "Some of these results are doubtful; see the notes after them.", "structure": {"cell": {"a": 3.305, "c": 13.092}, "sites": [["Mo", "2c", "1/3", "2/3", 0.25], ["Se", "4f", "1/3", "2/3", 0.6234]], "relaxed_in": "r²SCAN+rVV10", "starting_structure": "a calculated one from the Materials Project"}, "values": {"host_band_gap_eV": 1.39, "stable_charges": [0, -1], "transition_levels": [{"charges": "0/-1", "above_valence_band_eV": 0.08, "below_conduction_band_eV": 1.31, "kind": "shallow acceptor"}], "formation_energy_with_fermi_level_at_valence_band_top_eV": {"0": 0.29, "-1": 0.38}, "formation_energy_with_fermi_level_in_mid_gap_eV": -0.32, "growth_for_these_energies": {"favours_the_defect": "most", "chemical_potentials_from_elements_at_0_K_eV": {"Ta": -2.43, "Mo": -1.85}, "in_equilibrium_with": ["solid TaMoSe₄ from our own calculations"]}}, "ground_state": {"method": "r²SCAN+rVV10", "program": "our DFT code", "energy_above_hull_meV_per_atom": 0, "magnetic_order": "none"}, "notes_on_the_results": {"notes": ["Aligned by the mean electrostatic potential, HSE06's valence-band top lies 0.22 eV below r²SCAN+rVV10's, and its conduction-band bottom 0.20 eV above r²SCAN+rVV10's, whose gap is 0.98 eV with the supercell's settings. Unless it is said below, a deep level stays put while those edges move, so its depth changes by that edge's shift.", "With r²SCAN+rVV10, VASP also relaxed the states that are stable or nearly so in a larger supercell, of 114 atoms whose images lie 14.4 Å apart, and corrected them likewise. That changed their energies by −0.07 eV at +1, −0.06 eV at 0 and −0.07 eV at −1. The results include those changes, while the structures and any other state's energy are the first cell's. Counting from the valence-band top, the first cell alone gave (0/−1) shallow, about 0.083 eV from the valence-band top by a hydrogen-like model.", "The level (0/−1) is shallow: no deeper state of its hole was found by a search that began in PBEsol, and a hydrogen-like model with a calculated band mass of 0.92 free-electron masses binds it by roughly 0.083 eV.", "At a charge of −1, it has 6 Se at 2.57 Å, where Mo had 6 Se at 2.53 Å.", "With the Fermi level at the valence-band top, the formation energy is 0.51 eV at a charge of +1. By these runs that charge is never stable, and in a larger cell the defect may not keep it.", "With the Fermi level less than 1.02 eV below the conduction-band bottom its energy is below zero, so it would form until it had pushed the Fermi level back.", "The remaining notes are on the crystal's structure and ground state.", "At its size, the gap in r²SCAN+rVV10 is typically 20 to 40% too narrow, by our tests, and can be under half the real one."]}, "run_times": {"this_property": ["Our DFT code, r²SCAN single point, 2 runs (6 atoms): 9 s (98 k-points) and 13 s (363 k-points) on 4 vCPUs (Intel Xeon).", "Our DFT code, r²SCAN single point with band energies, 3 runs (6 atoms): from 6 s (243 k-points, bands at 4 k-points) to 12 s (98 k-points, bands at 18 k-points) on 4 vCPUs, summing to 26 s.", "Our DFT code, HSE06 single point with band energies (6 atoms, 128 k-points, bands at 3 k-points): 28 s on 16 vCPUs (AMD EPYC).", "Our DFT code, r²SCAN DFPT Γ-point phonons, permittivity and Born charges with their ground state (6 atoms, 300 k-points, 300-point k-mesh for the density and further k-points of its own for the field's response): 25 s on 16 vCPUs (AMD EPYC).", "pydefect, finite-size charge corrections, 12 runs: 2 to 3 s each on 4 vCPUs, summing to 25 s.", "Its runs, timed or not, include those on the perfect crystal, and any on an element, but not those behind its hull of competing phases."]}}